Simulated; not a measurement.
{"formula": "MgAg2In", "space_group": "Fm-3m", "property": "dilute substitutional solute", "of": {"solute": "La"}, "method": {"name": "r²SCAN supercell, relaxed in a fixed cell and corrected for its strain", "program": "dft", "known_error": "In pure non-magnetic metals, plain r²SCAN missed 22 measured heats of solution by 0.13 eV on average and up to 0.5, 32 changes of volume by 0.6 Å³ and up to 3.8, with transition metals' the worst, and 18 bindings with a vacancy by 0.07 eV and up to 0.2, and all three heats at saturation were 0.3 to 0.7 eV too high; no compound was checked."}, "notes": ["One atom of La took the place of one of Mg or Ag or In in a supercell of 48 atoms that repeats every 9.5 Å, and the atoms were relaxed in the fixed cell. Each of three unlike sites was calculated."], "structure": {"cell": {"a": 6.69}, "sites": [["Mg", "4a", 0, 0, 0], ["Ag", "8c", 0.25, 0.25, 0.25], ["In", "4b", 0.5, 0.5, 0.5]], "relaxed_in": "r²SCAN", "starting_structure": "a calculated one from the Materials Project"}, "values": {"replaces": "Mg", "heat_of_solution_from_its_element_eV": -0.21, "chemical_potential_of_the_replaced_atom_for_that_heat_from_its_element_eV": -0.46, "heat_of_solution_at_saturation_eV": 1.88, "change_of_volume_Å3_per_solute_atom": 25.1}, "ground_state": {"method": "r²SCAN", "program": "dft", "energy_above_hull_meV_per_atom": 0, "magnetic_order": "none"}, "notes_on_the_results": {"notes": ["Its heat of solution on Mg is −0.21 eV, counted from double hcp La (space group P6_3/mmc), so dissolving it gives off heat. That is for the growth of the host that favours the solute most, with a chemical potential, counted from the element at 0 K, of −0.46 eV for Mg, in equilibrium with solid AgIn₂ (structure by analogy) and solid Ag₃In (structure by analogy). The heat would be 0.98 eV on Ag and 1.35 eV on In, in the growth that favours each. So those differences needn't be site preferences. The La prefers the site of Mg to that of Ag by 1.30 eV where the host is grown poorest in Mg, the site of Mg to that of Ag by 1.02 eV where it is poorest in Ag, and the site of Mg to that of Ag by 1.22 eV where it is poorest in In. At saturation the heat on Mg is 1.88 eV, with chemical potentials, counted from the elements at 0 K, of −2.02 eV for La and −0.39 eV for Mg, in equilibrium with solid Mg₃Ag₇In₂ from Alexandria, solid LaAg₆In₆ from Alexandria and solid Mg₅Ag₆In from Alexandria. That heat depends on how stable solid Mg₃Ag₇In₂, solid LaAg₆In₆ and solid Mg₅Ag₆In really are, for which only a predicted structure was used. The higher the heat at saturation, the less dissolves.", "With the La on Mg, relaxing moves the nearest atoms: 8 Ag by 0.21 Å outwards; 6 In by 0.01 Å inwards on average. The La stays on the site, and as nearest neighbours has 8 Ag at 3.10 Å and 6 In at 3.31 to 3.36 Å. By the cell's stress and the host's bulk modulus, each atom of La would swell the crystal by 25.1 Å³, or 134% of a mean atom's volume. For the fixed cell's strain, 0.11 eV has been taken off its energy there. For a large misfit, larger cells changed the heats by up to 0.2 eV in our three tests, and may change them by more. One Ag lies 7.3 Å away, about as far as the supercell reaches, yet its bond to one Ag, which is 7.3 Å from the defect, goes from 3.35 to 3.14 Å. So the distortion may be that of the defect and its copies together, and a lone one's may differ. This state has no moments, and no run started with one on the solute.", "With the La on Ag, a check fails. One In lies 7.3 Å away, about as far as the supercell reaches, yet its bond to one Mg, which is 5.5 Å from the defect, goes from 3.35 to 3.72 Å. So the distortion may be that of the defect and its copies together, and a lone one's may differ. With the La on In, a check fails. One Ag lies 7.3 Å away, about as far as the supercell reaches, yet its bond to one Ag, which is 7.3 Å from the defect, goes from 3.35 to 3.76 Å. So the distortion may be that of the defect and its copies together, and a lone one's may differ. That bears only on a much dearer site's figure.", "No site between the atoms was calculated. Each cell was relaxed again after the La had been pushed 0.3 Å off its place, so that no symmetry could hold it. That relaxation gained 0.08 eV for the lone La on Ag and 0.09 eV for the lone La on In, but a later run or check failed there, so the results above leave that out. A lower form may still have been missed. Zero-point motion and the entropy of vibrations are left out."]}, "run_times": {"this_property": ["Choice of a supercell: 2 s on 16 vCPUs (AMD EPYC).", "r²SCAN single point, 3 runs (4 atoms, 12×12×12 k-mesh): 7 s each on 4 vCPUs (AMD EPYC), summing to 21 s.", "r²SCAN single point, 10 runs (48 atoms): from 31 s (18 k-points, spin-polarised) to 3.8 min (144 k-points) on 16 vCPUs (AMD EPYC), summing to 15 min.", "r²SCAN relaxation in a fixed cell, 11 runs (48 atoms, 18 k-points): from 20 s (4 steps) to 1.8 min (9 steps) on 16 vCPUs (AMD EPYC), summing to 9.2 min.", "Together these used 6.5 vCPU-hours.", "Its runs, timed or not, include those on the perfect crystal, but not any shared ones behind its elements' energies and its competing phases."]}}